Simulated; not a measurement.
{"title": "Selective deposition: a molecule's loss from a full layer of SiPh(OMe)₃ [trimethoxy(phenyl)silane] on bare Mo(110), by H₂ [hydrogen]", "notation": "A star marks what is bound to the surface. Where an atom or a bond is called the face's, it may be the layer's.", "scope": "Only a few sorts of loss were searched, and “the by-product” is whatever leaves the layer. The co-reactant has to react within the layer. Any that splits elsewhere on the metal and diffuses in is left out. No other isomer of what leaves was searched.", "series": [{"series": "Selective deposition: a molecule's loss from a layer of SiPh(OMe)₃ [trimethoxy(phenyl)silane] on each surface, by H₂ [hydrogen]", "what_changes": "the surface"}, {"series": "Selective deposition: a molecule's loss from a layer of each inhibitor on bare Mo(110), by H₂ [hydrogen]", "what_changes": "the inhibitor"}, {"series": "Selective deposition: a molecule's loss from a layer of SiPh(OMe)₃ [trimethoxy(phenyl)silane] on bare Mo(110), by each co-reactant", "what_changes": "the co-reactant"}], "method": {"slab": "The slab was cut from the bulk crystal, with 4 atomic layers. The lowest 2 are held at the bulk's places. Its pattern was then repeated in a wider cell. It carries a layer of SiC₉H₁₃O₃ from SiPh(OMe)₃, held by C–Mo and O–Mo bonds (SiPh(OMe)₃ → SiC₉H₁₃O₃* + ½ H₂), with 2 in the cell, or 1.3 per nm². Learned potentials proposed that packing, and it's full by our own criterion. For each sort of loss up to three molecules were tried, from the half that the potential finds better held (or the nearest pairs, for a disulfide), and the easiest is given. A weaker one may go sooner, and the last ones later. For this record DFT relaxed all but the 44 held atoms of the slab's 140 (Mo₈₈Si₂C₁₈H₂₆O₆), in a periodic cell of 12.96 by 13.34 Å at 117° (1.54 nm²) that is 27.5 Å high.", "dft": "Plane-wave PAW DFT, with a cutoff of 540 eV (around which the plane waves fade out), a 2×2 mesh of k-points shifted from Γ by 0.5 and 0.5 of a step, Gaussian smearing of 0.2 eV and a dipole correction. Each gas is one molecule in a box, at the same cutoff. Structures were converged on r²SCAN+rVV10's own forces, to 0.03 eV/Å unless a doubt says otherwise, by our optimiser, in which a learned potential only chooses the next point. Each energy is then a single point with a search for lower electronic states, magnetic ones included. The values in optB88-vdW, rev-vdW-DF2 and RPBE are such single points on r²SCAN+rVV10's structures, and not those methods' own minima or saddles. RPBE has no dispersion term, so can put a state that dispersion binds, as it does a large adsorbed molecule, far too high.", "search_for_poses": "The bound state is the lowest unreacted one that the searches for reactions met, so only places near the reacting sites were tried.", "search_for_reactions": "The sorts of reaction were chosen by rule, from the molecule's groups and the face's sites. Each was searched with the potential PET-MAD (PET-MAD-S 1.6, learned from r²SCAN without spin), with D3(BJ) added, from many docked starts at a few sites of each kind, by climbing from half-made bonds and by driving them. DFT followed the likeliest paths of the likeliest sorts, going by their tops and by how firmly their products are held. A product is its own path's, and a lower one may lie at another site. A saddle has a negative curvature in DFT, and was followed down on both sides. No barrier was searched for between the gas, the bound state and a path's own start. A lower path, or another reaction altogether, may exist.", "warnings": "The optimiser's points go through the program's interface for dynamics, which can warn of a trajectory's energy whenever the search jumps to an unrelated structure. A real change of electronic state at a given structure shows against its single point, and is then listed as a doubt.", "states": "All of these are r²SCAN+rVV10's, unless a key names another method. An atom's number is its place in the cell, and a bonded neighbour is any atom within about 1.3 times the sum of the covalent radii, which at a saddle can be a mere contact. Energies count from the surface before the step, with any arriving gas far away. An imaginary wavenumber is from DFT's curvature along a direction that the optimiser's model gave, so its size is a lower limit. Where a molecule has no bound empty level, its LUMO is a state of its box. A d band's centre is taken from 10 eV below the Fermi level to 5 eV above. The dipole is the whole cell's, and is positive where its positive end is on top. Lists of vibrations hold the other atoms still, and so can give a smaller imaginary one. Positions are those of the molecule and the atoms that hold it, with the vacuum along +z."}, "known_errors": ["This method's transition states missed our check against measurements: r²SCAN+rVV10 put 18 of 19, mostly of small molecules on silicon and metals, lower against the gas than experiments do, and was off by 0.38 eV on average (76% of their mean size, or 3.7 decades in a rate at 250 °C), and rev-vdW-DF2 by 0.30 eV (59%). A second check judged r²SCAN+rVV10's mean errors by pass marks that we fixed beforehand. Its measurements are mostly of small molecules, and its desorptions mostly of weakly bound ones, near 200 K. The 55 free-energy barriers to desorption from metals were 22% off, mostly too high, which passes, but is no better than guessing one value for all (rev-vdW-DF2 was 30% off, mostly too low, and misses). Without Au and Ag r²SCAN+rVV10's error is 32%, which would miss. The 31 on bare oxides and graphite were 18% off, which passes (rev-vdW-DF2 was 29% off, and misses). The 20 prefactors of desorption were 1.5 decades off, mostly too high, which only just passes, but is no better than guessing one value for all. The 16 free-energy barriers to a first reaction on metals were 26% off, mostly too low, which misses (rev-vdW-DF2 was 26% off, mostly too low, and misses). The 14 free-energy barriers to a layer's decomposition on metals were 51% off, mostly too high, which misses, and is no better than guessing one value for all (rev-vdW-DF2 was 50% off, and misses). The worst was four times too high, in a perfect layer that left its fragments no free site, and 3 more layers gave no value. The 10 chances that a precursor reacts at a collision were 4.2 decades off, too high in 8, which misses, and is no better than guessing one value for all (rev-vdW-DF2 was 4.0 decades off, too high in 8, and misses). About half of those references are our estimates from the dose that saturates a face, whereas the calculation is for its best site. The 12 chances that H₂ or CH₄ reacts at a collision with a metal were 1.6 decades off, too high in 12, which passes (rev-vdW-DF2 was 1.0 decades off, too high in 10, and passes). The 43 full layers' densities were 27% off, which misses. On metals the outcome was right for 42 of 43 molecules that react on heating, and 18 of 27 that leave whole, which misses. Another 5 of its slowest cases hadn't ended. No rate was checked for a precursor of Mo, Ru or Hf, on a native oxide, or for any precursor on a layer.", "Outside the rates, energies are electronic ones, extrapolated to no smearing, with no zero-point, thermal or entropy terms and no spin–orbit coupling. They hold for this slab and coverage, and the slab's size wasn't varied for this case.", "The layer is one small, perfect patch, and its neighbours' rearranging adds noise to every energy. A molecule beside a gap, a step or an earlier loss may go much sooner. One that has made further bonds to the face or to its neighbours, which this layer leaves out, may go much later.", "These are calculated steps on ideal slabs, and no forecast of whether or where a film grows, even where the methods agree. A rule that we built on such steps called 22 of 50 published cases of selective deposition rightly (44%), where always saying “no selectivity” gets 25."], "doubts": ["Some of these results are doubtful; see the notes after them."], "binding": {"value": {"quantity": "adsorption energy, which is negative where it binds. With its sign turned it's the barrier to desorption, if none lies in the way of adsorption", "eV": {"r²SCAN+rVV10": -0.38, "optB88-vdW": -0.23, "rev-vdW-DF2": -0.27, "RPBE": -0.03}, "agreement": "The slab's 3 methods with dispersion agree on the sign, and span 0.15 eV, or 39% of r²SCAN+rVV10's value."}, "held_by": "2 bonds between its H and the face's Mo", "shortest_distances_Å": {"its H to the face's Mo": 1.89}, "its_most_stretched_bond": "H–H, by 16%", "states": {"the surface alone": {"bonded_neighbours_Å": {"Mo85": "10 Mo at 2.65 to 3.11"}, "bader_charges_e": {"Mo85": -0.06}, "work_function_eV": 2.98, "d_band_centres_from_the_fermi_level_eV": {"Mo85": -0.4}, "dipole_e_Å": 1.59}, "the free molecule": {"bonded_neighbours_Å": {"H141": "H142 0.74", "H142": "H141 0.74"}, "bader_charges_e": {"H141": 0.0, "H142": 0.0}, "homo_lumo_gap_eV": {"r²SCAN+rVV10": 10.91}}, "the bound molecule": {"bonded_neighbours_Å": {"Mo85": "H142 1.89, H141 1.89, 10 Mo at 2.68 to 3.14", "H141": "H142 0.86, Mo85 1.89", "H142": "H141 0.86, Mo85 1.89"}, "bader_charges_e": {"Mo85": 0.09, "H141": -0.09, "H142": -0.09, "sum over the atoms from the gas": -0.18}, "work_function_eV": 2.92, "dipole_e_Å": 1.63}}, "vibrations": {"method": "r²SCAN+rVV10, harmonic, with imaginary wavenumbers written as negative", "moving_atoms": "H2", "zero_point_energy_less_the_reactants_eV": 0.08, "wavenumbers_per_cm": [2652, 1552, 878, 273, 228, 197]}, "positions_Å": "Mo85 0.38 2.70 12.68; H141 0.03 2.96 14.52; H142 0.72 2.45 14.53"}, "reactions": [{"sort": "the group's replacement by the co-reactant", "equation": "C₉H₁₃O₃Si* + H₂ → SiPh(OMe)₃ + H*", "reacting_bonds": {"where_the_path's_search_began": "at a Mo atom bonded to one C and ten Mo, for the first molecule that was tried", "bonds_to_form": ["H142–C106"], "bonds_to_break": ["H141–H142"], "pairs_that_the_search_drew_together": ["H141–Mo74"], "bonds_free_to_break_or_stay": ["C90–Mo67", "C90–Mo87", "C91–Mo87", "C92–Mo82", "C92–Mo83", "C92–Mo87", "C93–Mo83", "C94–Mo67", "C94–Mo83", "C95–Mo67", "C106–Mo70", "C106–Mo74", "C106–Mo80", "O107–Mo70", "O111–Mo75"]}, "outcome": "Two saddles were found on the path.", "doubts": ["Some of these results are doubtful; see the notes after them."], "values": [{"quantity": "barrier, from the bound molecule to the highest saddle", "eV": {"r²SCAN+rVV10": 0.37, "optB88-vdW": 0.34, "rev-vdW-DF2": 0.34, "RPBE": 0.3}, "agreement": "The slab's 3 methods with dispersion span 0.03 eV, or 8% of r²SCAN+rVV10's value."}, {"quantity": "energy of the highest saddle, from the reactants apart", "eV": {"r²SCAN+rVV10": -0.01, "optB88-vdW": 0.11, "rev-vdW-DF2": 0.08, "RPBE": 0.28}, "agreement": "The slab's 3 methods with dispersion lie on both sides of zero, and span 0.12 eV."}, {"quantity": "largest rise to a saddle on the path itself, between the two states that give it in r²SCAN+rVV10", "definition": "The energy of saddle 2 less that of intermediate 2. It's the path's largest rise from a minimum to a later saddle.", "eV": {"r²SCAN+rVV10": 1.58, "optB88-vdW": 1.41, "rev-vdW-DF2": 1.44, "RPBE": 1.36}, "agreement": "The slab's 3 methods with dispersion span 0.17 eV, or 11% of r²SCAN+rVV10's value."}, {"quantity": "reaction energy with all the products on the surface, from the reactants apart", "eV": {"r²SCAN+rVV10": -0.96, "optB88-vdW": -0.92, "rev-vdW-DF2": -0.85, "RPBE": -0.78}, "agreement": "The slab's 3 methods with dispersion agree on the sign, and span 0.11 eV, or 11% of r²SCAN+rVV10's value. RPBE, without dispersion, has the same sign as r²SCAN+rVV10."}, {"quantity": "reaction energy with the by-product in the gas, from the reactants apart", "eV": {"r²SCAN+rVV10": 3.21, "optB88-vdW": 2.68, "rev-vdW-DF2": 2.85, "RPBE": -0.37}, "agreement": "The slab's 3 methods with dispersion agree on the sign, and span 0.53 eV, or 17% of r²SCAN+rVV10's value. RPBE, without dispersion, has the opposite sign to r²SCAN+rVV10."}, {"quantity": "desorption energy of the by-product, which includes the surface's relaxation afterwards, with no barrier searched for", "eV": {"r²SCAN+rVV10": 4.17, "optB88-vdW": 3.6, "rev-vdW-DF2": 3.7, "RPBE": 0.42}, "agreement": "The slab's 3 methods with dispersion agree on the sign, and span 0.57 eV, or 14% of r²SCAN+rVV10's value. RPBE, without dispersion, has the same sign as r²SCAN+rVV10."}], "notes": ["Where two minima follow each other on the path, the saddle between them wasn't located. They can differ in conformation or in bonding."], "states": [{"state": "the path's start", "is": "a minimum", "energy_eV": -0.38, "lengths_Å": {"H142–C106": 2.97, "H141–H142": 0.86, "H141–Mo74": 3.16, "C90–Mo67": 2.59, "C90–Mo87": 2.46, "C91–Mo87": 2.19, "C92–Mo82": 2.5, "C92–Mo83": 2.69, "C92–Mo87": 2.57, "C93–Mo83": 2.21, "C94–Mo67": 2.56, "C94–Mo83": 2.51, "C95–Mo67": 2.18, "C106–Mo70": 2.25, "C106–Mo74": 2.54, "C106–Mo80": 2.51, "O107–Mo70": 2.26, "O111–Mo75": 2.36}, "bonded_neighbours_Å": {"Mo67": "C95 2.18, C94 2.56, C90 2.59, 10 Mo at 2.72 to 3.19, Si89 3.16", "Mo70": "C106 2.25, O107 2.26, 10 Mo at 2.69 to 3.16", "Mo74": "C106 2.54, 10 Mo at 2.63 to 3.14", "Mo75": "O111 2.36, 10 Mo at 2.70 to 3.17", "Mo80": "C106 2.51, 10 Mo at 2.64 to 3.16", "Mo82": "C92 2.50, 10 Mo at 2.62 to 3.21", "Mo83": "C93 2.21, C94 2.51, C92 2.69, 10 Mo at 2.71 to 3.18", "Mo87": "C91 2.19, C90 2.46, C92 2.57, 10 Mo at 2.72 to 3.14", "C90": "H96 1.09, C91 1.44, C95 1.47, Mo87 2.46, Mo67 2.59", "C91": "H97 1.08, C90 1.44, C92 1.45, Mo87 2.19", "C92": "H98 1.10, C91 1.45, C93 1.46, Mo82 2.50, Mo87 2.57, Mo83 2.69", "C93": "H99 1.08, C94 1.44, C92 1.46, Mo83 2.21", "C94": "H100 1.09, C93 1.44, C95 1.47, Mo83 2.51, Mo67 2.56", "C95": "C94 1.47, C90 1.47, Si89 1.80, Mo67 2.18", "C106": "H108 1.11, H109 1.11, O107 1.47, Mo70 2.25, Mo80 2.51, Mo74 2.54", "O107": "C106 1.47, Si89 1.68, Mo70 2.26", "O111": "C110 1.44, Si89 1.66, Mo75 2.36", "H141": "H142 0.86, Mo85 1.89", "H142": "H141 0.86, Mo85 1.89"}, "bader_charges_e": {"Mo67": 0.3, "Mo70": 0.29, "Mo74": 0.1, "Mo75": 0.14, "Mo80": 0.08, "Mo82": 0.12, "Mo83": 0.29, "Mo87": 0.31, "C90": -0.22, "C91": -0.18, "C92": -0.26, "C93": -0.19, "C94": -0.2, "C95": -1.03, "C106": -0.01, "O107": -1.36, "O111": -1.43, "H141": -0.09, "H142": -0.09, "sum over the atoms from the gas": -0.18}, "work_function_eV": 2.92, "dipole_e_Å": 1.63, "other_bonds_since_the_reactants": "Mo85–H141 and Mo85–H142 formed"}, {"state": "saddle 1", "is": "a saddle", "energy_eV": -0.38, "lengths_Å": {"H142–C106": 2.68, "H141–H142": 0.92, "H141–Mo74": 3.35, "C90–Mo67": 2.59, "C90–Mo87": 2.46, "C91–Mo87": 2.19, "C92–Mo82": 2.49, "C92–Mo83": 2.71, "C92–Mo87": 2.56, "C93–Mo83": 2.21, "C94–Mo67": 2.57, "C94–Mo83": 2.51, "C95–Mo67": 2.18, "C106–Mo70": 2.24, "C106–Mo74": 2.56, "C106–Mo80": 2.54, "O107–Mo70": 2.26, "O111–Mo75": 2.36}, "angles_deg": {"H141–H142–C106": 110, "Mo70–C106–H142": 124, "Mo74–C106–H142": 79, "Mo80–C106–H142": 60}, "imaginary_wavenumber_per_cm": 141, "bonded_neighbours_Å": {"Mo67": "C95 2.18, C94 2.57, C90 2.59, 10 Mo at 2.72 to 3.19, Si89 3.15", "Mo70": "C106 2.24, O107 2.26, 10 Mo at 2.69 to 3.16", "Mo74": "C106 2.56, 10 Mo at 2.63 to 3.14", "Mo75": "O111 2.36, 10 Mo at 2.70 to 3.17", "Mo80": "C106 2.54, 10 Mo at 2.65 to 3.16", "Mo82": "C92 2.49, 10 Mo at 2.63 to 3.21", "Mo83": "C93 2.21, C94 2.51, 10 Mo at 2.71 to 3.18", "Mo87": "C91 2.19, C90 2.46, C92 2.56, 10 Mo at 2.72 to 3.15", "C90": "H96 1.09, C91 1.44, C95 1.47, Mo87 2.46, Mo67 2.59", "C91": "H97 1.08, C90 1.44, C92 1.45, Mo87 2.19", "C92": "H98 1.10, C91 1.45, C93 1.46, Mo82 2.49, Mo87 2.56", "C93": "H99 1.08, C94 1.44, C92 1.46, Mo83 2.21", "C94": "H100 1.09, C93 1.44, C95 1.46, Mo83 2.51, Mo67 2.57", "C95": "C94 1.46, C90 1.47, Si89 1.80, Mo67 2.18", "C106": "H108 1.11, H109 1.11, O107 1.46, Mo70 2.24, Mo80 2.54, Mo74 2.56", "O107": "C106 1.46, Si89 1.68, Mo70 2.26", "O111": "C110 1.44, Si89 1.66, Mo75 2.36", "H141": "H142 0.92, Mo85 1.85", "H142": "H141 0.92, Mo85 1.84"}, "bader_charges_e": {"Mo67": 0.3, "Mo70": 0.29, "Mo74": 0.1, "Mo75": 0.14, "Mo80": 0.11, "Mo82": 0.12, "Mo83": 0.28, "Mo87": 0.31, "C90": -0.22, "C91": -0.18, "C92": -0.26, "C93": -0.19, "C94": -0.2, "C95": -1.03, "C106": 0.0, "O107": -1.37, "O111": -1.43, "H141": -0.15, "H142": -0.11}, "work_function_eV": 2.93, "dipole_e_Å": 1.62, "other_bonds_since_the_reactants": "Mo85–H141 and Mo85–H142 formed"}, {"state": "intermediate 1", "is": "a minimum", "energy_eV": -1.59, "lengths_Å": {"H142–C106": 3.5, "H141–H142": 2.73, "H141–Mo74": 4.34, "C90–Mo67": 2.59, "C90–Mo87": 2.46, "C91–Mo87": 2.19, "C92–Mo82": 2.5, "C92–Mo83": 2.71, "C92–Mo87": 2.58, "C93–Mo83": 2.22, "C94–Mo67": 2.56, "C94–Mo83": 2.51, "C95–Mo67": 2.18, "C106–Mo70": 2.26, "C106–Mo74": 2.52, "C106–Mo80": 2.52, "O107–Mo70": 2.25, "O111–Mo75": 2.38}, "other_bonds_since_the_reactants": "Mo76–H142, Mo80–H142, Mo81–H141, Mo81–H142, Mo85–H141 and Mo86–H141 formed"}, {"state": "intermediate 2", "is": "a minimum", "energy_eV": -1.59, "lengths_Å": {"H142–C106": 2.95, "H141–H142": 4.72, "H141–Mo74": 1.98, "C90–Mo67": 2.59, "C90–Mo87": 2.46, "C91–Mo87": 2.19, "C92–Mo82": 2.48, "C92–Mo83": 2.73, "C92–Mo87": 2.56, "C93–Mo83": 2.22, "C94–Mo67": 2.57, "C94–Mo83": 2.51, "C95–Mo67": 2.18, "C106–Mo70": 2.25, "C106–Mo74": 2.56, "C106–Mo80": 2.53, "O107–Mo70": 2.26, "O111–Mo75": 2.37}, "bonded_neighbours_Å": {"Mo67": "C95 2.18, C94 2.57, C90 2.59, 10 Mo at 2.72 to 3.19, Si89 3.16", "Mo70": "C106 2.25, O107 2.26, 10 Mo at 2.68 to 3.18", "Mo74": "H141 1.98, C106 2.56, 10 Mo at 2.67 to 3.17", "Mo75": "O111 2.37, 10 Mo at 2.70 to 3.17", "Mo80": "H142 1.91, C106 2.53, 10 Mo at 2.66 to 3.18", "Mo82": "C92 2.48, 10 Mo at 2.62 to 3.19", "Mo83": "C93 2.22, C94 2.51, 10 Mo at 2.71 to 3.20", "Mo87": "C91 2.19, C90 2.46, C92 2.56, 10 Mo at 2.71 to 3.15", "C90": "H96 1.09, C91 1.44, C95 1.47, Mo87 2.46, Mo67 2.59", "C91": "H97 1.08, C90 1.44, C92 1.45, Mo87 2.19", "C92": "H98 1.10, C91 1.45, C93 1.46, Mo82 2.48, Mo87 2.56", "C93": "H99 1.08, C94 1.43, C92 1.46, Mo83 2.22", "C94": "H100 1.09, C93 1.43, C95 1.46, Mo83 2.51, Mo67 2.57", "C95": "C94 1.46, C90 1.47, Si89 1.80, Mo67 2.18", "C106": "H108 1.10, H109 1.11, O107 1.47, Mo70 2.25, Mo80 2.53, Mo74 2.56", "O107": "C106 1.47, Si89 1.68, Mo70 2.26", "O111": "C110 1.44, Si89 1.66, Mo75 2.37", "H141": "Mo79 1.90, Mo74 1.98, Mo78 2.10", "H142": "Mo80 1.91, Mo81 2.03, Mo85 2.04"}, "bader_charges_e": {"Mo67": 0.3, "Mo70": 0.29, "Mo74": 0.24, "Mo75": 0.14, "Mo80": 0.25, "Mo82": 0.12, "Mo83": 0.29, "Mo87": 0.31, "C90": -0.22, "C91": -0.18, "C92": -0.26, "C93": -0.19, "C94": -0.2, "C95": -1.03, "C106": -0.01, "O107": -1.37, "O111": -1.43, "H141": -0.5, "H142": -0.5}, "work_function_eV": 2.95, "dipole_e_Å": 1.61, "other_bonds_since_the_reactants": "Mo78–H141, Mo79–H141, Mo80–H142, Mo81–H142 and Mo85–H142 formed"}, {"state": "saddle 2", "is": "a saddle", "energy_eV": -0.01, "lengths_Å": {"H142–C106": 1.45, "H141–H142": 3.01, "H141–Mo74": 2.01, "C90–Mo67": 2.59, "C90–Mo87": 2.46, "C91–Mo87": 2.19, "C92–Mo82": 2.53, "C92–Mo83": 2.69, "C92–Mo87": 2.58, "C93–Mo83": 2.21, "C94–Mo67": 2.52, "C94–Mo83": 2.54, "C95–Mo67": 2.18, "C106–Mo70": 2.88, "C106–Mo74": 2.61, "C106–Mo80": 3.27, "O107–Mo70": 2.21, "O111–Mo75": 2.39}, "angles_deg": {"H141–H142–C106": 86, "Mo70–C106–H142": 76, "Mo74–C106–H142": 45, "Mo80–C106–H142": 36}, "imaginary_wavenumber_per_cm": 1167, "bonded_neighbours_Å": {"Mo67": "C95 2.18, C94 2.52, C90 2.59, 10 Mo at 2.70 to 3.20, Si89 3.16", "Mo70": "O107 2.21, 10 Mo at 2.67 to 3.15", "Mo74": "H142 1.90, H141 2.01, C106 2.61, 10 Mo at 2.64 to 3.25", "Mo75": "O111 2.39, 10 Mo at 2.69 to 3.18", "Mo80": "10 Mo at 2.58 to 3.13", "Mo82": "C92 2.53, 10 Mo at 2.63 to 3.17", "Mo83": "C93 2.21, C94 2.54, C92 2.69, 10 Mo at 2.73 to 3.21", "Mo87": "C91 2.19, C90 2.46, C92 2.58, 10 Mo at 2.72 to 3.14", "C90": "H96 1.09, C91 1.44, C95 1.47, Mo87 2.46, Mo67 2.59", "C91": "H97 1.08, C90 1.44, C92 1.45, Mo87 2.19", "C92": "H98 1.10, C91 1.45, C93 1.46, Mo82 2.53, Mo87 2.58, Mo83 2.69", "C93": "H99 1.08, C94 1.44, C92 1.46, Mo83 2.21", "C94": "H100 1.09, C93 1.44, C95 1.47, Mo67 2.52, Mo83 2.54", "C95": "C94 1.47, C90 1.47, Si89 1.81, Mo67 2.18", "C106": "H108 1.09, H109 1.09, O107 1.45, Mo74 2.61", "O107": "C106 1.45, Si89 1.68, Mo70 2.21", "O111": "C110 1.44, Si89 1.66, Mo75 2.39", "H141": "Mo79 1.91, Mo74 2.01, Mo78 2.08", "H142": "Mo74 1.90"}, "bader_charges_e": {"Mo67": 0.3, "Mo70": 0.21, "Mo74": 0.26, "Mo75": 0.13, "Mo80": 0.0, "Mo82": 0.12, "Mo83": 0.31, "Mo87": 0.31, "C90": -0.23, "C91": -0.19, "C92": -0.25, "C93": -0.19, "C94": -0.2, "C95": -1.04, "C106": 0.26, "O107": -1.41, "O111": -1.43, "H141": -0.5, "H142": -0.15}, "work_function_eV": 2.92, "dipole_e_Å": 1.64, "other_bonds_since_the_reactants": "Mo78–H141 and Mo79–H141 formed"}, {"state": "the path's end", "is": "a minimum", "energy_eV": -0.96, "lengths_Å": {"H142–C106": 1.09, "H141–H142": 2.78, "H141–Mo74": 2.01, "C90–Mo67": 2.59, "C90–Mo87": 2.46, "C91–Mo87": 2.19, "C92–Mo82": 2.5, "C92–Mo83": 2.71, "C92–Mo87": 2.56, "C93–Mo83": 2.21, "C94–Mo67": 2.56, "C94–Mo83": 2.49, "C95–Mo67": 2.17, "C106–Mo70": 3.31, "C106–Mo74": 3.57, "C106–Mo80": 3.8, "O107–Mo70": 2.34, "O111–Mo75": 2.36}, "bonded_neighbours_Å": {"Mo67": "C95 2.17, C94 2.56, C90 2.59, 10 Mo at 2.72 to 3.20, Si89 3.15", "Mo70": "O107 2.34, 10 Mo at 2.67 to 3.19", "Mo74": "H141 2.01, 10 Mo at 2.65 to 3.15", "Mo75": "O111 2.36, 10 Mo at 2.70 to 3.19", "Mo80": "10 Mo at 2.62 to 3.16", "Mo82": "C92 2.50, 10 Mo at 2.61 to 3.18", "Mo83": "C93 2.21, C94 2.49, 10 Mo at 2.71 to 3.18", "Mo87": "C91 2.19, C90 2.46, C92 2.56, 10 Mo at 2.72 to 3.14", "C90": "H96 1.09, C91 1.44, C95 1.47, Mo87 2.46, Mo67 2.59", "C91": "H97 1.08, C90 1.44, C92 1.45, Mo87 2.19", "C92": "H98 1.10, C91 1.45, C93 1.46, Mo82 2.50, Mo87 2.56", "C93": "H99 1.08, C94 1.43, C92 1.46, Mo83 2.21", "C94": "H100 1.09, C93 1.43, C95 1.47, Mo83 2.49, Mo67 2.56", "C95": "C94 1.47, C90 1.47, Si89 1.79, Mo67 2.17", "C106": "H142 1.09, H108 1.09, H109 1.09, O107 1.44", "O107": "C106 1.44, Si89 1.67, Mo70 2.34", "O111": "C110 1.44, Si89 1.66, Mo75 2.36", "H141": "Mo79 1.90, Mo74 2.01, Mo78 2.10", "H142": "C106 1.09"}, "bader_charges_e": {"Mo67": 0.29, "Mo70": 0.15, "Mo74": 0.09, "Mo75": 0.14, "Mo80": -0.09, "Mo82": 0.13, "Mo83": 0.3, "Mo87": 0.31, "C90": -0.22, "C91": -0.19, "C92": -0.26, "C93": -0.19, "C94": -0.21, "C95": -1.05, "C106": 0.48, "O107": -1.41, "O111": -1.43, "H141": -0.51, "H142": 0.02}, "work_function_eV": 2.86, "dipole_e_Å": 1.69, "other_bonds_since_the_reactants": "Mo78–H141 and Mo79–H141 formed"}, {"state": "the surface after the step", "is": "a minimum", "lengths_Å": {"H141–Mo74": 2.02}, "bonded_neighbours_Å": {"Mo67": "10 Mo at 2.65 to 3.14", "Mo70": "10 Mo at 2.64 to 3.15", "Mo74": "H141 2.02, 10 Mo at 2.66 to 3.18", "Mo75": "10 Mo at 2.63 to 3.15", "Mo80": "10 Mo at 2.65 to 3.14", "Mo82": "10 Mo at 2.62 to 3.14", "Mo83": "10 Mo at 2.66 to 3.16", "Mo87": "10 Mo at 2.64 to 3.15", "H141": "Mo79 1.90, Mo74 2.02, Mo78 2.07"}, "bader_charges_e": {"Mo67": -0.09, "Mo70": -0.08, "Mo74": 0.08, "Mo75": -0.09, "Mo80": -0.07, "Mo82": -0.04, "Mo83": -0.07, "Mo87": -0.08, "H141": -0.5}, "work_function_eV": 3.57, "dipole_e_Å": 1.11, "other_bonds_since_the_reactants": "Mo78–H141 and Mo79–H141 formed"}, {"state": "the leaving gas", "is": "a molecule of SiC₉H₁₄O₃", "lengths_Å": {"H142–C106": 1.09}, "bonded_neighbours_Å": {"C90": "H96 1.09, C91 1.39, C95 1.40", "C91": "H97 1.08, C90 1.39, C92 1.39", "C92": "H98 1.08, C91 1.39, C93 1.39", "C93": "H99 1.08, C94 1.39, C92 1.39", "C94": "H100 1.08, C93 1.39, C95 1.40", "C95": "C94 1.40, C90 1.40, Si89 1.85", "C106": "H109 1.09, H108 1.09, H142 1.09, O107 1.42", "O107": "C106 1.42, Si89 1.63", "O111": "C110 1.42, Si89 1.63", "H142": "C106 1.09"}, "bader_charges_e": {"C90": -0.03, "C91": -0.02, "C92": -0.01, "C93": -0.01, "C94": -0.01, "C95": -0.73, "C106": 0.56, "O107": -1.42, "O111": -1.41, "H142": 0.0}, "homo_lumo_gap_eV": {"r²SCAN+rVV10": 5.14}}], "vibrations_at_its_top": {"method": "r²SCAN+rVV10, harmonic, with imaginary wavenumbers written as negative", "moving_atoms": "C9H15O3Si", "zero_point_energy_less_the_reactants_eV": 0.07, "wavenumbers_per_cm": [3164, 3147, 3136, 3127, 3108, 3099, 3097, 3044, 3041, 3013, 2996, 2979, 2969, 1555, 1504, 1495, 1493, 1474, 1470, 1451, 1440, 1397, 1370, 1354, 1331, 1276, 1274, 1221, 1203, 1198, 1183, 1182, 1178, 1149, 1106, 1090, 1081, 1063, 1029, 967, 965, 908, 904, 867, 854, 844, 829, 787, 757, 713, 710, 690, 674, 661, 646, 608, 563, 550, 539, 509, 494, 447, 340, 339, 317, 304, 265, 253, 249, 243, 229, 214, 208, 199, 179, 141, 129, 123, 110, 103, 100, 72, 54, -1167]}, "positions_Å": {"saddle 2": "Mo67 6.07 6.45 12.71; Mo70 3.42 5.94 12.61; Mo74 0.83 5.32 12.72; Mo75 5.67 3.76 12.69; Mo78 11.43 7.54 12.61; Mo79 11.09 4.82 12.61; Mo80 3.05 3.19 12.54; Mo82 9.15 9.75 12.59; Mo83 8.74 7.01 12.70; Mo87 6.49 9.17 12.66; Si89 4.83 5.43 15.43; C90 5.69 8.06 14.70; C91 6.67 9.10 14.84; C92 8.07 8.74 14.65; C93 8.49 7.36 14.87; C94 7.48 6.34 14.80; C95 6.05 6.64 14.88; H96 4.67 8.33 15.00; H97 6.41 10.03 15.32; H98 8.79 9.51 14.94; H99 9.41 7.16 15.41; H100 7.78 5.35 15.13; C101 4.17 6.49 17.77; O102 4.58 5.33 17.05; H103 4.92 7.29 17.68; H104 3.21 6.87 17.40; H105 4.06 6.22 18.82; C106 2.07 5.09 15.01; O107 3.32 5.81 14.82; H108 1.34 5.74 15.50; H109 2.26 4.24 15.67; C110 5.07 2.74 15.88; O111 5.33 3.89 15.05; H112 5.94 2.10 15.83; H113 4.90 3.06 16.91; H114 4.20 2.21 15.48; H141 -0.80 5.94 13.72; H142 1.62 4.16 14.00", "the surface after the step": "Mo67 6.10 6.47 12.60; Mo70 3.43 5.93 12.59; Mo74 0.78 5.39 12.61; Mo75 5.70 3.80 12.60; Mo78 11.39 7.54 12.63; Mo79 11.06 4.83 12.61; Mo80 3.06 3.24 12.60; Mo82 9.12 9.71 12.58; Mo83 8.77 7.01 12.60; Mo87 6.48 9.14 12.59; H141 -0.81 5.94 13.71"}, "notes_on_the_results": {"doubts": ["One of the potential's lowest adsorbed complexes reacted as DFT relaxed it, by this step or another, so there may be a way with no barrier."]}}], "rates": {"about": "Rates are by transition-state theory, from each named method's energies on r²SCAN+rVV10's structures, with a value for each temperature. The spread is the range of the methods' logarithms. rev-vdW-DF2 and optB88-vdW are close kin, so their agreement shows little. Gases are ideal, with their translation, rigid rotation, symmetry number and spin. Calculated vibrations are r²SCAN+rVV10's harmonic ones, of the whole molecule and of the surface's light atoms that it engages. A small imaginary one counts as real, and any under 50 cm⁻¹ is raised to that. Every site is taken to cover 0.2 nm², to match the calculated one, to ignore its neighbours and to trap each molecule that strikes it while it's empty. Desorption follows from that by detailed balance. “At once” marks a constant over kT/h, about 10¹³ s⁻¹, where this theory fails and no spread is given. A reaction's rate is how fast an unreacted site is converted for good, if that were its only reaction. A layer's group that leaves as a molecule counts as lost only once it's in the gas. The rate includes the wait for a molecule, so it can't exceed the collisions, and methods that all reach that limit may still differ on the barrier. Tunnelling, other conformers and a weakly bound molecule's free gliding are left out, so the spread isn't the whole error. These are single steps on an ideal face, and not rates of growth.", "celsius": [150, 250, 350, 450], "gas_pressure_Pa": 10, "log10_collisions_with_a_site_per_second": [5.3, 5.2, 5.2, 5.1], "the_whole_molecule": {"vibrations": "calculated", "entropy_of_adsorption_J_per_mol_K_at_250_C_and_1_bar": -107, "desorption": {"log10_prefactor_per_second_at_250_C": 14.6, "arrhenius_activation_energy_eV_at_250_C": {"r²SCAN+rVV10": 0.32, "rev-vdW-DF2": 0.21, "optB88-vdW": 0.17}, "log10_rate_constant_per_second": {"r²SCAN+rVV10": [10.8, 11.5, 12.0, 12.3], "rev-vdW-DF2": [12.1, 12.6, 12.9, 13.1], "optB88-vdW": [12.6, 13.0, "at once", "at once"], "spread": [1.8, 1.5, null, null]}}, "log10_share_of_sites_taken_if_it_did_not_react": {"r²SCAN+rVV10": [-5.5, -6.3, -6.8, -7.2], "rev-vdW-DF2": [-6.8, -7.3, -7.7, -8.0], "optB88-vdW": [-7.3, -7.7, -8.0, -8.2], "spread": [1.8, 1.4, 1.2, 1.0]}}, "reactions": [{"equation": "C₉H₁₃O₃Si* + H₂ → SiPh(OMe)₃ + H*", "note": "Its path passes through a minimum at -1.59 eV in r²SCAN+rVV10, and its rate includes the wait there, with another state's vibrations standing in for that minimum's.", "vibrations": "calculated", "over_its_transition_state_from_the_bound_molecule": {"log10_prefactor_per_second_at_250_C": 12.2, "arrhenius_activation_energy_eV_at_250_C": {"r²SCAN+rVV10": 0.34, "rev-vdW-DF2": 0.32, "optB88-vdW": 0.31}, "log10_rate_constant_per_second": {"r²SCAN+rVV10": [8.1, 8.9, 9.4, 9.8], "rev-vdW-DF2": [8.4, 9.2, 9.7, 10.0], "optB88-vdW": [8.5, 9.2, 9.7, 10.0], "spread": [0.4, 0.3, 0.3, 0.2]}}, "log10_reverse_rate_constant_per_second": {"r²SCAN+rVV10": [3.7, 5.4, 6.6, 7.5], "rev-vdW-DF2": [3.9, 5.6, 6.8, 7.7], "optB88-vdW": [2.7, 4.7, 6.0, 7.0], "spread": [1.2, 0.9, 0.8, 0.7]}, "desorption_of_its_by_product": {"log10_prefactor_per_second_at_250_C": 22.4, "arrhenius_activation_energy_eV_at_250_C": {"r²SCAN+rVV10": 4.2, "rev-vdW-DF2": 3.73, "optB88-vdW": 3.63}, "log10_rate_constant_per_second": {"r²SCAN+rVV10": [-27.7, -18.1, -11.6, -6.9], "rev-vdW-DF2": [-22.1, -13.6, -7.8, -3.7], "optB88-vdW": [-20.9, -12.6, -7.0, -3.0], "spread": [6.8, 5.5, 4.6, 3.9]}}, "log10_chance_that_a_colliding_molecule_reacts_before_it_leaves": {"r²SCAN+rVV10": [-34.0, -26.1, -20.8, -17.0], "rev-vdW-DF2": [-29.6, -22.6, -17.8, -14.4], "optB88-vdW": [-27.6, -21.0, -16.5, -13.3], "spread": [6.4, 5.1, 4.3, 3.7]}, "log10_rate_per_site_per_second": {"r²SCAN+rVV10": [-37.4, -25.9, -18.1, -12.6], "rev-vdW-DF2": [-30.0, -19.8, -13.1, -9.3], "optB88-vdW": [-27.2, -17.6, -11.5, -8.1], "spread": [10.2, 8.3, 6.6, 4.5]}}]}, "notes_on_the_results": {"doubts": ["The layer is crowded, in that its weakest molecule gains 0.3 eV less than a lone one in r²SCAN+rVV10. Any one molecule's loss can relieve that, so a fast loss may only thin the layer."]}, "run_times": ["r²SCAN+rVV10 relaxation, with the learned potential PET-MAD choosing the steps, 5 runs (115 to 142 atoms): 322 to 2,799 s each on 16 vCPUs (AMD EPYC, Intel Xeon).", "r²SCAN+rVV10 single point, with a search for lower electronic states, 11 runs (115 to 142 atoms): 1,160 to 4,500 s each on 16 vCPUs (AMD EPYC, Intel Xeon).", "r²SCAN+rVV10 relaxation of a molecule in the DFT code, with the learned potential PET-MAD choosing the steps (2 atoms): 13 s on 8 vCPUs (AMD EPYC).", "r²SCAN+rVV10 single point of a molecule in the DFT code, with a search for lower electronic states (2 atoms): 18 s on 8 vCPUs (AMD EPYC).", "search for the step's paths with the learned potential PET-MAD and D3(BJ) (142 atoms): 3,246 s on 32 vCPUs (Intel Xeon).", "r²SCAN+rVV10 search for saddles and their ends in the DFT code, with the learned potential PET-MAD choosing the steps (142 atoms): 19,901 s on 16 vCPUs (Intel Xeon).", "r²SCAN+rVV10 relaxation of a molecule in the DFT code, with the learned potential PET-MAD choosing the steps (27 atoms): 125 s on 16 vCPUs (Intel Xeon).", "r²SCAN+rVV10 single point of a molecule in the DFT code, with a search for lower electronic states (27 atoms): 141 s on 16 vCPUs (Intel Xeon).", "anneals by molecular dynamics, and relaxations with a learned potential, and not DFT (115 atoms): 78 s on one shared H100.", "rev-vdW-DF2 single point of a molecule in the DFT code, with a search for lower electronic states (2 atoms): 10 s on 8 vCPUs (AMD EPYC).", "optB88-vdW single point of a molecule in the DFT code, with a search for lower electronic states (2 atoms): 10 s on 8 vCPUs (AMD EPYC).", "RPBE single point of a molecule in the DFT code, with a search for lower electronic states (2 atoms): 6 s on 8 vCPUs (AMD EPYC).", "rev-vdW-DF2 single point of a molecule in the DFT code, with a search for lower electronic states (27 atoms): 38 s on 16 vCPUs (AMD EPYC).", "optB88-vdW single point of a molecule in the DFT code, with a search for lower electronic states (27 atoms): 59 s on 16 vCPUs (Intel Xeon).", "RPBE single point of a molecule in the DFT code, with a search for lower electronic states (27 atoms): 21 s on 16 vCPUs (AMD EPYC).", "rev-vdW-DF2 single point, with a search for lower electronic states (140 atoms): 693 s on 16 vCPUs (AMD EPYC).", "optB88-vdW single point, with a search for lower electronic states (140 atoms): 1,161 s on 16 vCPUs (Intel Xeon).", "RPBE single point, with a search for lower electronic states (140 atoms): 1,022 s on 16 vCPUs (Intel Xeon).", "rev-vdW-DF2 single points on 6 structures in the DFT code, with a search for lower electronic states (142 atoms): 5,148 s on 16 vCPUs (Intel Xeon).", "optB88-vdW single points on 6 structures in the DFT code, with a search for lower electronic states (142 atoms): 5,168 s on 16 vCPUs (AMD EPYC).", "RPBE single points on 6 structures in the DFT code, with a search for lower electronic states (142 atoms): 3,500 s on 16 vCPUs (AMD EPYC).", "r²SCAN+rVV10 force constants by finite differences in the DFT code, 9 runs (27 to 142 atoms): 1,133 to 12,908 s each on 16 vCPUs (AMD EPYC, Intel Xeon).", "r²SCAN+rVV10 force constants by finite differences in the DFT code (2 atoms): 25 s on 8 vCPUs (AMD EPYC)."]}